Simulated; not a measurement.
{"series": "Binding of C₆H₄O₂²⁻, to give Cd(II) with n × catecholate, at a net charge of +2 − 2n", "what_changes": "the number of ligands, n", "about": "These values are gathered from the members' own records, and the series may have further members that aren't given here. A pair of members is compared in the methods that have both. The methods disagree on it if two put it in opposite orders, each by more than any stated margin, and it's otherwise too close to tell if one is within that margin. Signs are counted likewise. A percentage is null where the mean size is within the margin. Agreement between methods doesn't show that they're right.", "quantities": [{"quantity": "log₁₀ K of binding, with 12 outer waters", "methods_and_checks": ["Single points in def2-TZVPD and SMD water, with any CCSD(T) in a local approximation (DLPNO) and near its basis limit, on B3LYP-D4's structures and vibrations of the lowest forms that a learned potential proposed, at 25 °C. Any CCSD(T) has ωB97M-V's outer waters. All methods share their arrangements, which scatter by about 6 kJ/mol a solute, so small differences between members may be chance. Against 553 binding constants that were measured, or follow from measured constants, ωB97M-V's values with 12 outer waters were 2.5 powers of ten off on average (50% of their mean size), with a mean error of +1.8. The other methods' average misses were: PBE0-D3(BJ) 3.3, r²SCAN-D4 2.9, CCSD(T) 2.5 (on 131). Between like-charged cases that differ only in the ion or the ligand, the 2741 changes were off by 67% of their measured mean size, and 92% of the 1754 of a power of ten or more had the right sign. Within one oxidation state, the 2708 changes were off by 67% of their measured mean size, and 92% of the 1736 of a power of ten or more had the right sign. The check of ωB97M-V, whose marks were 2 powers of ten, 50% and 85%, was missed."], "members": [{"member": "n = 1", "note": "[Cd(H₂O)₇]²⁺ + C₆H₄O₂²⁻ ⇌ [Cd(C₆H₄O₂)(H₂O)₃] + 4 H₂O.", "ωB97M-V": 10.5, "PBE0-D3(BJ)": 14.5, "r²SCAN-D4": 10.7, "CCSD(T)": 13.0}, {"member": "n = 2", "note": "[Cd(C₆H₄O₂)(H₂O)₃] + C₆H₄O₂²⁻ ⇌ [Cd(C₆H₄O₂)₂(H₂O)₂]²⁻ + H₂O.", "ωB97M-V": 6.9, "PBE0-D3(BJ)": 5.6, "r²SCAN-D4": 5.4}], "agreement": {"margin": 0.5, "all methods": {"on_each_member's_sign": {"agree": 2, "disagree": 0}, "on_each_pair's_order": {"agree": 1, "disagree": 0}}, "PBE0-D3(BJ) against ωB97M-V": {"on_each_member's_sign": {"agree": 2, "disagree": 0}, "on_each_pair's_order": {"agree": 1, "disagree": 0}, "mean_difference": 1.35, "mean_absolute_difference_as_percent_of_the_mean_size": 30.5, "mean_absolute_difference_in_changes_between_members_as_percent_of_their_mean_size": 147.2}, "r²SCAN-D4 against ωB97M-V": {"on_each_member's_sign": {"agree": 2, "disagree": 0}, "on_each_pair's_order": {"agree": 1, "disagree": 0}, "mean_difference": -0.65, "mean_absolute_difference_as_percent_of_the_mean_size": 9.8, "mean_absolute_difference_in_changes_between_members_as_percent_of_their_mean_size": 47.2}}}, {"quantity": "log₁₀ K of binding, with no outer waters", "methods_and_checks": ["Single points in def2-TZVPD and SMD water, with any CCSD(T) in a local approximation (DLPNO) and near its basis limit, on B3LYP-D4's structures and vibrations of the lowest forms that a learned potential proposed, at 25 °C. Each species' form was chosen by ωB97M-V, allowing for outer waters, and so needn't be its lowest without them, or in another method. Against 553 binding constants that were measured, or follow from measured constants, ωB97M-V's values with no outer waters were 9.3 powers of ten off on average (185% of their mean size), with a mean error of +9.3. The other methods' average misses were: PBE0-D3(BJ) 10.0, r²SCAN-D4 10.1, LC-ωPBE-D3(BJ) 10.4, CCSD(T) 9.1 (on 188). Between like-charged cases that differ only in the ion or the ligand, the 2741 changes were off by 121% of their measured mean size, and 93% of the 1754 of a power of ten or more had the right sign. Within one oxidation state, the 2708 changes were off by 120% of their measured mean size, and 93% of the 1736 of a power of ten or more had the right sign. The check of ωB97M-V, whose marks were 2 powers of ten, 50% and 85%, was missed."], "members": [{"member": "n = 1", "note": "[Cd(H₂O)₇]²⁺ + C₆H₄O₂²⁻ ⇌ [Cd(C₆H₄O₂)(H₂O)₃] + 4 H₂O.", "ωB97M-V": 22.0, "PBE0-D3(BJ)": 23.4, "r²SCAN-D4": 21.1, "LC-ωPBE-D3(BJ)": 24.4, "CCSD(T)": 24.5}, {"member": "n = 2", "note": "[Cd(C₆H₄O₂)(H₂O)₃] + C₆H₄O₂²⁻ ⇌ [Cd(C₆H₄O₂)₂(H₂O)₂]²⁻ + H₂O.", "ωB97M-V": 13.4, "PBE0-D3(BJ)": 14.2, "r²SCAN-D4": 15.1, "LC-ωPBE-D3(BJ)": 13.7}], "agreement": {"margin": 0.5, "all methods": {"on_each_member's_sign": {"agree": 2, "disagree": 0}, "on_each_pair's_order": {"agree": 1, "disagree": 0}}, "PBE0-D3(BJ) against ωB97M-V": {"on_each_member's_sign": {"agree": 2, "disagree": 0}, "on_each_pair's_order": {"agree": 1, "disagree": 0}, "mean_difference": 1.1, "mean_absolute_difference_as_percent_of_the_mean_size": 6.2, "mean_absolute_difference_in_changes_between_members_as_percent_of_their_mean_size": 7.0}, "r²SCAN-D4 against ωB97M-V": {"on_each_member's_sign": {"agree": 2, "disagree": 0}, "on_each_pair's_order": {"agree": 1, "disagree": 0}, "mean_difference": 0.4, "mean_absolute_difference_as_percent_of_the_mean_size": 7.3, "mean_absolute_difference_in_changes_between_members_as_percent_of_their_mean_size": 30.2}, "LC-ωPBE-D3(BJ) against ωB97M-V": {"on_each_member's_sign": {"agree": 2, "disagree": 0}, "on_each_pair's_order": {"agree": 1, "disagree": 0}, "mean_difference": 1.35, "mean_absolute_difference_as_percent_of_the_mean_size": 7.6, "mean_absolute_difference_in_changes_between_members_as_percent_of_their_mean_size": 24.4}}}, {"quantity": "the product's shortest bond from the centre to that ligand, in Å", "methods_and_checks": ["B3LYP-D4 in C-PCM water, with no outer waters. Each species' form was chosen by ωB97M-V, allowing for outer waters, and so needn't be its lowest without them, or in another method."], "members": [{"member": "n = 1", "note": "In [Cd(C₆H₄O₂)(H₂O)₃].", "B3LYP-D4": 2.197}, {"member": "n = 2", "note": "In [Cd(C₆H₄O₂)₂(H₂O)₂]²⁻.", "B3LYP-D4": 2.182}]}]}